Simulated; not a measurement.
{"formula": "Li5CuS3", "space_group": "C2/c", "property": "Bader charges", "method": {"name": "r²SCAN, with Bader's analysis of the density", "program": "our DFT code", "known_error": "In our tests on over 100 crystals, our DFT code's and VASP's mean charges of an element differed by 0.01 e in the median, and by about 0.3 e at most, in perchlorates, where our DFT code's match a calculation with all the electrons."}, "notes": ["Sites are numbered by element in the order of the structure's list, and are given only where an element's atoms differ by 0.05 e or more.", "A Bader charge is not an oxidation state: in a salt it's usually smaller, and in an alloy it also counts how the atoms share the space.", "Our own script averages the atoms' charges, and gives any maximum of the density on a bond between two like atoms of a non-metal or metalloid to those atoms.", "The remaining notes are on the crystal's structure and ground state.", "r²SCAN puts Cu's and Ag's filled d levels too high, so such a compound's gap is typically 0.6 to 1.1 eV too narrow, and can close."], "values": {"mean_charges_e": {"Li": 0.88, "Cu": 0.4, "S": -1.59}, "charges_of_unlike_sites_e": {"S1": -1.54, "S2": -1.62}, "mean_basin_volumes_Å3": {"Li": 3.4, "Cu": 15.5, "S": 33.8}}, "structure": {"cell": {"a": 12.591, "b": 5.635, "c": 7.971, "beta": 108.45}, "sites": [["Li", "4e", 0, 0.2476, 0.25], ["Li", "8f", 0.1647, 0.2503, 0.0801], ["Li", "8f", 0.1646, 0.25, 0.5846], ["Cu", "4e", 0, 0.7409, 0.25], ["S", "4a", 0, 0, 0], ["S", "8f", 0.1648, 0.497, 0.8324]], "relaxed_in": "r²SCAN", "starting_structure": "a calculated one from the Alexandria database"}, "ground_state": {"method": "r²SCAN", "program": "our DFT code", "energy_above_hull_meV_per_atom": 15, "magnetic_order": "none"}, "run_times": {"this_property": ["Our DFT code, r²SCAN single point with Bader charges (18 atoms, 180 k-points): 10 s on 16 vCPUs (Intel Xeon)."]}}